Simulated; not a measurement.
{"formula": "Fr2RaZn3F12", "space_group": "R-3m", "property": "electric field gradients and quadrupole couplings", "method": {"name": "r²SCAN", "program": "dft", "known_error": "In our tests on 74 crystals, none a known magnet or with a U, 83 quadrupole couplings lay typically 10% from the measured ones, but small ones can be far off, and in four salts with nearly degenerate d orbitals Fe's Mössbauer splittings were mostly 1.6 to 3 times too large."}, "notes": ["The gradients are for atoms at rest. Vzz is the tensor's principal value of largest size. A coupling is the size of eQVzz/h, for the isotope's tabulated quadrupole moment Q (Stone, IAEA, INDC(NDS)-0833, 2021). A site's number counts its element's sites in the structure's order.", "We haven't compared a gradient at Fr and Ra with measurement, so the known error doesn't cover it.", "The gradients are those of the magnetic state, whose order, uneven filling of the orbitals or slight distortion can give a site a gradient or an asymmetry that the structure's symmetry forbids. Where it makes a site's atoms differ, the largest is given. An NQR line leaves out the hyperfine field of that order, which would split it.", "The values leave out spin–orbit coupling.", "The remaining notes are on the crystal's structure and ground state.", "Nearly all the compounds of Fr and Ra from which the hull is built are copies of like elements' compounds, so a missing competing phase is likelier than usual.", "Without a U, r²SCAN can turn an insulating oxide or halide with moments into a metal.", "r²SCAN can give a metal moments that are too large, or that the real one lacks, and can choose the wrong order."], "caution": "Some of these results are doubtful; see the notes after them.", "structure": {"cell": {"a": 7.635, "c": 18.153}, "sites": [["Fr", "6c", 0, 0, 0.3926], ["Ra", "3a", 0, 0, 0], ["Zn", "9d", 0.5, 0, 0.5], ["F", "18h", 0.1234, 0.8766, 0.1484], ["F", "18h", 0.1459, 0.8541, 0.7311]], "relaxed_in": "r²SCAN", "starting_structure": "a guess, made by putting other elements into another crystal's structure, with its cell estimated from like compounds, by learned potentials and a fit to DFT's volumes"}, "values": {"sites": {"Fr": {"Vzz_1e21_V_per_m2": -12.3, "asymmetry": 0.0}, "Ra": {"Vzz_1e21_V_per_m2": 9.69, "asymmetry": 0.0}, "Zn": {"Vzz_1e21_V_per_m2": 2.19, "asymmetry": 0.83, "Vzz_axis": "towards a neighbouring F", "isotope": "67Zn", "quadrupole_coupling_size_MHz": 6.46, "highest_NQR_line_MHz": 1.76}, "F1": {"Vzz_1e21_V_per_m2": 12.9, "asymmetry": 0.08}, "F2": {"Vzz_1e21_V_per_m2": 14.1, "asymmetry": 0.01}}}, "ground_state": {"method": "r²SCAN", "program": "dft", "energy_above_hull_meV_per_atom": 0, "magnetic_order": "ferromagnetic", "kind_of_order_is_decided_in_this_method": false}, "notes_on_the_results": {"notes": ["At Zn, a coarser mesh of k-points changes the gradient by 8%.", "At Fr, Ra, F1 and F2, a coarser mesh of k-points may change the gradient by up to a quarter, or by 0.04 × 10²¹ V/m² where it is small.", "Where the asymmetry is near 1, Vzz's sign and axis say little.", "The remaining notes are on the crystal's structure and ground state.", "The magnetic order is undecided, since the lowest states are too close to rank with confidence.", "The ground state's Fermi level lies about 0.3 eV below a gap of about 5.8 eV, with 2 holes between them for every 18 atoms."]}, "run_times": {"this_property": ["r²SCAN single point with electric field gradients, 2 runs (18 atoms, spin-polarised): 58 s (7×7×7 k-mesh) and 74 s (676 k-points) on 16 vCPUs (Intel Xeon)."]}}